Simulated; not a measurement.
{"formula": "Sr2Cu6P3", "space_group": "P-62m", "property": "relaxed structure and formation energy", "method": {"name": "r²SCAN", "program": "dft", "known_error": "On compounds other than oxides and halides in our tests, it missed measured formation enthalpies by 0.06 eV per atom and volumes by 1.6% on average. Its competing phases and elements may have used any of our builds. Put on one zero, their energies agreed within 0.13 meV per atom in nine of ten, but about one magnetic run in fifty ended in another state."}, "notes": ["The hull is built from a list of measured and predicted phases of these elements, in the same method. Most of those were relaxed by a learned potential and then loosely by DFT, which in a few left the potential's cell as it was.", "In our tests the cohesive energies of 22 transition metals missed by 0.4 eV per atom on average, and a compound carries its elements' errors in proportion.", "The states at the Fermi level are averaged over about 0.1 eV.", "A label such as Cu1 counts that element's sites, in the structure's order.", "The formation energy is relative to fcc Sr (ferromagnetic in r²SCAN, unlike the real metal; the moments lower that metal by about 8 meV per Sr atom), fcc Cu and black P (measured enthalpies usually start from red P or else from white P, which lies higher).", "Our list of phases has no other structure of this formula, so none was compared."], "structure": {"cell": {"a": 7.444, "c": 4.051}, "sites": [["Sr", "2c", "1/3", "2/3", 0], ["Cu", "3f", 0.1954, 0, 0], ["Cu", "3g", 0.7677, 0, 0.5], ["P", "3g", 0.3482, 0, 0.5]], "relaxed_in": "r²SCAN", "before_relaxation": {"source": "a calculated one from the Alexandria database", "space_group": "P-62m", "cell": {"a": 7.388, "c": 4.057}, "sites": [["Sr", "2c", "1/3", "2/3", 0], ["Cu", "3f", 0.1963, 0, 0], ["Cu", "3g", 0.7393, 0, 0.5], ["P", "3g", 0.3516, 0, 0.5]]}}, "values": {"formation_energy_eV_per_atom": -0.513, "energy_above_hull_meV_per_atom": 52, "cohesive_energy_eV_per_atom": 3.89, "band_gap_eV": 0.0, "states_at_fermi_level_per_eV_per_atom": 0.19, "unenhanced_sommerfeld_coefficient_mJ_per_K2_per_mol_of_atoms": 0.46, "density_g_per_cm3": 5.55, "volume_Å3_per_atom": 17.67, "magnetic_order": "none", "dimensions_of_bonding": 3, "is_polar": false, "nearest_neighbours_Å": {"Cu–P": 2.29, "Sr–Cu": 3.12}, "neighbours": {"Sr": "9 Cu (3 at 3.12 and 6 at 3.56 Å) and 6 P at 3.16 Å [SrP₆ trigonal prism]", "Cu1": "2 P at 2.32 Å, 6 Cu (2 at 2.52 and 4 at 2.59 Å) and 2 Sr at 3.12 Å", "Cu2": "3 P (2 at 2.29 and 1 at 3.12 Å, the nearest two 158° apart), 4 Cu at 2.59 Å and 4 Sr at 3.56 Å [2 more Cu at 3.00 Å]", "P": "5 Cu (2 at 2.29, 2 at 2.32 and 1 at 3.12 Å) and 4 Sr at 3.16 Å"}, "lowest_mixture_of_other_formulas": [{"formula": "SrCu10P4", "space_group": "C2/m", "share_of_atoms": 0.455, "formation_energy_eV_per_atom": -0.285, "structure_is_by_analogy": true}, {"formula": "SrCuP", "space_group": "P6_3/mmc", "share_of_atoms": 0.455, "formation_energy_eV_per_atom": -0.958, "structure_is_from": "the Materials Project"}, {"formula": "Cu", "share_of_atoms": 0.091}], "energy_above_that_mixture_meV_per_atom": 52}, "notes_on_the_results": {"notes": ["DFT reaches this structure both by itself and after a learned potential has taken the relaxation's first steps. No distortion of lower symmetry was looked for, except any that an order of spins or orbitals brings, so the crystal may be unstable against one.", "Through its 6 P, Sr shares faces with 2 Sr, edges with 3 Sr and 9 Cu, and corners with 6 Sr (Sr–P–Sr 138°) and 12 Cu. Through its 2 P, Cu1 shares edges with 2 Sr, and corners with 4 Sr and 8 Cu (Cu–P–Cu 68 to 121°). Through its 3 P, Cu2 shares edges with 4 Sr, and corners with 4 Sr and 12 Cu (Cu–P–Cu 68 to 139°).", "No lower state came from starting with parallel spins."]}, "run_times": {"relaxation_and_ground_state": ["The learned potential PET-MAD, first guess at the structure, which DFT may not use (11 atoms): 10 s on 4 vCPUs (AMD EPYC).", "r²SCAN single point, 6 runs (11 atoms): from 11 s (225 k-points, light settings) to 29 s (225 k-points, spin-polarised, light settings) on 4 vCPUs, summing to 2.0 min.", "r²SCAN relaxation, 2 runs (11 atoms): 11 s (225 k-points, 6 steps) and 15 s (588 k-points, 4 steps) on 16 vCPUs (AMD EPYC).", "r²SCAN relaxation (11 atoms, 112 k-points, 7 steps): 24 s on 4 vCPUs (AMD EPYC).", "r²SCAN single point with band energies (11 atoms, 270 k-points, bands at 120 k-points): 16 s on 16 vCPUs (AMD EPYC).", "Together these used 22 vCPU-minutes."]}}